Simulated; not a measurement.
{"material": "amorphous SiO₂/largely crystalline HfO₂ with an oxide layer of 50% Ga and 50% Yb", "family": "dipole layers between amorphous silica and largely crystalline hafnia", "design": {"dopant": "Ga", "codopant": "Yb", "share": 50}, "added_cations_1e14_per_cm2": {"Ga": 3.63, "Yb": 3.63}, "method": "Learned potentials made this structure. NEP89 quenched the two films, and PET-MAD relaxed them, and then, with every mass set to 25 u, melted the middle of the stack at 5000 K, held it at 3200 K for 4.5 ps, cooled it to 1400 K in 9 ps and then to 100 K, and relaxed it. r²SCAN in VASP at 420 eV (PAW, Γ point, dipole correction) then relaxed it for up to 12 steps, towards 0.12 eV/Å. Atoms tagged 0 stayed where the potentials put them, and those tagged 2 moved as one body. A threshold shift is the vacuum step of a blank, which is the same stack with a layer of HfO₂, less this stack's. The learned potential is poor for open 4f shells, so it melted Lu in place of Yb, and only the DFT relaxation tells the two apart. There Yb is trivalent, with its 4f electrons held in the core, so their levels are left out of the gap. Our DFT code has no PAW file of Eu, Gd or Yb with 4f in the core, so VASP calculated these cells. The undoped ones are our DFT code's.", "check_against_measurements": "This method missed its check: for six elements, differences between mean shifts were 0.32 V off, where 0.25 was allowed and predicting no change gives 0.44. That supports a large change's direction, and not its size. The other quantities are unchecked. No measured shift was compared for Ga. No measured shift was compared for Yb.", "limits": "There is no silicon channel, gate metal or fixed charge, and the layer was put at the interface by hand. The potentials have no explicit long-range electrostatics. PET-MAD's energies favour large dipoles more than r²SCAN's do, so it probably exaggerates differences between layers. The slab's free faces can set its gap. The melt's height is fixed by an assumed volume for each oxide, which the added thickness mostly repeats.", "note": "This is one small glass. Its step scatters from glass to glass by 0.6 to 1.2 V, depending on the layer, so only the mean of many is a prediction. A state's shares are of its weight inside VASP's PAW spheres, and another division would give other shares.", "zero_of_the_shifts": "The blank only adds HfO₂ to HfO₂, which should shift nothing, yet its vacuum step lies 0.26 ± 0.05 V from that of the stack with no layer, for an unknown cause. So the zero of these shifts is unsure by about that much, and those from the blank were mostly more negative than the measured ones.", "threshold_shift_of_all_cells_V": {"mean": 0.029, "standard_error": 0.077, "cells": 128, "mean_from_the_stack_with_no_layer": 0.294}, "r2SCAN": {"vacuum_step_hafnia_less_silica_eV": -0.805, "slab_gap_eV": 3.92, "highest_filled_state_shares": {"Si": 0.0, "O": 0.91, "Hf": 0.07, "Ga": 0.01, "Yb": 0.02}, "lowest_empty_state_shares": {"Si": 0.03, "O": 0.4, "Hf": 0.2, "Ga": 0.27, "Yb": 0.1}, "threshold_shift_V": -1.216, "largest_force_left_eV_per_angstrom": 0.099, "dopants": {"Ga": {"effective_coordination_number": 4.03, "oxygen_bond_angstrom": 1.882, "share_of_its_oxygens_on_Si": 0.19, "share_of_its_oxygens_on_Hf": 0.81}, "Yb": {"effective_coordination_number": 5.23, "oxygen_bond_angstrom": 2.2, "share_of_its_oxygens_on_Si": 0.17, "share_of_its_oxygens_on_Hf": 0.83}}, "Si_O_Si_bridges": 44, "oxygens_on_one_Si": 8, "O_O_bonds": 0}, "structure_from_the_learned_potentials": {"cell_angstrom": [10.5, 10.5, 29.0], "elements": "Si O O Si O O Si O O O O O O O O O O O Si Si O Si O O O O Si Si O O Si O O Si Si O Si O Si Si O O O O Si Si O O O O O O O Si Si O O O Si Si Si O O Si O O O Si O O O Si O Hf Hf O Hf O O O Hf O O Hf O O O O O O Hf Hf Hf O O O O Hf O Hf Hf O O Hf Hf O O Hf O Hf Hf O Hf O Hf O Hf O O O O O Hf O O Hf O O O Hf O O O O O O O O O O O Hf O Hf O O O Ga O Yb O O O O Yb Yb Yb Ga Ga O Ga O O O", "tags": "11011001011100100110111101100100010001010000011110010010001101101000101011122212211221222112121122221112122112222112111122112212112121122122111211111111111111111111", "positions_angstrom": [[4.056, 9.647, 11.714], [3.699, 6.7, 9.989], [6.627, 9.704, 5.599], [8.78, 1.833, 13.045], [5.029, 2.764, 13.6], [6.718, 4.893, 7.793], [4.509, 2.993, 8.506], [5.874, 2.953, 9.379], [7.6, 8.615, 7.89], [10.441, 1.749, 13.367], [8.055, 7.62, 16.092], [7.483, 9.371, 10.494], [5.556, 5.339, 5.455], [1.045, 4.351, 6.116], [4.142, 9.944, 10.121], [8.348, 3.036, 8.456], [1.243, 9.675, 5.73], [7.623, 4.638, 10.394], [0.838, 5.244, 12.024], [0.204, 8.68, 6.506], [4.836, 8.229, 11.859], [8.663, 9.831, 11.534], [3.316, 5.154, 14.623], [1.083, 7.524, 10.126], [4.457, 6.346, 7.575], [8.521, 0.939, 11.728], [5.056, 6.918, 10.902], [7.862, 9.688, 6.675], [9.864, 2.401, 6.419], [1.363, 4.77, 10.542], [4.021, 10.445, 8.615], [7.293, 3.114, 6.008], [2.915, 6.08, 5.482], [0.844, 3.292, 10.064], [3.371, 5.82, 8.638], [4.822, 3.277, 6.926], [7.117, 3.914, 9.036], [2.561, 1.785, 13.571], [1.555, 5.878, 6.372], [8.816, 4.202, 11.389], [3.652, 4.265, 9.055], [3.831, 10.454, 5.495], [1.917, 5.953, 7.953], [3.85, 1.557, 8.705], [6.113, 4.17, 6.454], [1.328, 2.379, 12.708], [6.301, 7.164, 9.87], [9.714, 5.437, 11.94], [4.625, 0.323, 12.661], [1.891, 1.73, 6.348], [5.171, 9.845, 7.634], [1.553, 2.191, 11.086], [8.015, 0.734, 7.164], [0.844, 2.901, 6.852], [4.153, 1.402, 13.801], [9.223, 9.119, 5.998], [2.683, 10.059, 7.78], [0.941, 3.118, 8.466], [10.346, 8.361, 9.568], [7.527, 8.132, 9.437], [2.395, 0.167, 6.293], [5.196, 5.681, 11.92], [8.304, 3.351, 12.675], [8.362, 2.306, 6.985], [10.061, 9.534, 10.689], [4.749, 7.971, 5.576], [0.517, 7.113, 6.114], [4.431, 6.442, 5.961], [9.001, 7.428, 9.563], [0.293, 8.938, 8.113], [9.811, 3.219, 10.572], [5.069, 9.499, 6.035], [7.361, 0.154, 16.71], [6.329, 2.191, 19.347], [8.997, 0.081, 18.073], [3.798, 9.116, 21.725], [4.916, 7.368, 22.014], [6.281, 0.365, 23.486], [2.655, 7.276, 19.441], [3.797, 5.621, 21.726], [4.914, 0.366, 22.011], [2.485, 8.872, 17.524], [7.714, 3.848, 19.795], [7.579, 9.11, 23.115], [3.798, 2.118, 21.724], [0.015, 9.126, 17.925], [9.049, 5.614, 21.726], [6.325, 2.11, 21.528], [8.724, 0.36, 23.537], [6.365, 5.094, 14.898], [1.407, 9.04, 19.429], [2.331, 9.115, 23.119], [9.458, 7.301, 17.667], [3.474, 3.868, 23.538], [2.661, 5.248, 17.622], [5.115, 3.899, 19.916], [8.723, 3.859, 23.536], [4.913, 3.869, 22.012], [8.728, 7.362, 23.543], [7.576, 2.11, 23.112], [1.245, 1.992, 19.361], [2.408, 0.315, 19.343], [2.464, 3.692, 19.567], [2.328, 2.117, 23.114], [0.679, 1.742, 16.05], [1.032, 3.867, 23.488], [9.05, 9.11, 21.725], [1.423, 5.529, 19.335], [2.521, 9.432, 12.196], [10.168, 7.362, 22.017], [10.164, 3.862, 22.012], [1.079, 9.105, 21.535], [7.579, 5.611, 23.115], [1.222, 3.982, 12.978], [6.353, 9.362, 19.422], [3.48, 7.369, 23.545], [9.058, 3.891, 18.305], [0.008, 7.254, 19.721], [7.921, 5.818, 18.042], [5.212, 0.522, 19.969], [6.327, 9.108, 21.531], [6.286, 7.362, 23.488], [4.882, 4.747, 13.66], [10.458, 5.438, 17.796], [6.282, 3.865, 23.486], [2.328, 5.617, 23.118], [2.088, 2.098, 17.436], [1.075, 2.11, 21.53], [5.444, 5.08, 17.779], [6.445, 6.304, 16.417], [6.326, 5.612, 21.53], [10.075, 1.998, 17.87], [1.076, 5.611, 21.532], [0.461, 3.617, 15.631], [10.429, 3.815, 19.834], [3.474, 0.368, 23.536], [9.048, 2.109, 21.722], [10.379, 0.31, 19.858], [1.037, 7.361, 23.493], [1.033, 0.367, 23.487], [8.122, 8.692, 18.602], [6.427, 5.458, 19.48], [5.559, 7.343, 19.72], [10.164, 0.361, 22.013], [4.876, 2.29, 17.794], [9.906, 10.49, 15.989], [7.946, 1.327, 14.331], [1.718, 7.96, 11.702], [4.957, 9.358, 18.063], [3.558, 0.412, 17.308], [7.525, 2.813, 17.517], [1.96, 0.131, 15.701], [8.627, 9.168, 12.987], [7.626, 0.623, 19.415], [8.264, 9.593, 15.013], [6.504, 1.895, 15.9], [1.565, 5.391, 15.791], [1.081, 9.119, 16.246], [3.938, 7.75, 18.039], [0.439, 7.398, 16.037], [3.89, 3.904, 18.268], [4.812, 7.281, 16.485], [4.589, 0.93, 15.294], [1.509, 6.524, 12.731]]}, "structure_after_r2SCAN": {"cell_angstrom": [10.5, 10.5, 29.0], "elements": "Si O O Si O O Si O O O O O O O O O O O Si Si O Si O O O O Si Si O O Si O O Si Si O Si O Si Si O O O O Si Si O O O O O O O Si Si O O O Si Si Si O O Si O O O Si O O O Si O Hf Hf O Hf O O O Hf O O Hf O O O O O O Hf Hf Hf O O O O Hf O Hf Hf O O Hf Hf O O Hf O Hf Hf O Hf O Hf O Hf O O O O O Hf O O Hf O O O Hf O O O O O O O O O O O Hf O Hf O O O Ga O Yb O O O O Yb Yb Yb Ga Ga O Ga O O O", "tags": "11011001011100100110111101100100010001010000011110010010001101101000101011122212211221222112121122221112122112222112111122112212112121122122111211111111111111111111", "positions_angstrom": [[4.078, 9.608, 11.674], [3.706, 6.708, 9.975], [6.627, 9.704, 5.599], [8.931, 1.808, 12.97], [5.203, 2.723, 13.383], [6.718, 4.893, 7.793], [4.509, 2.993, 8.506], [5.87, 2.962, 9.383], [7.6, 8.615, 7.89], [10.592, 1.711, 13.29], [8.371, 7.53, 15.892], [7.53, 9.378, 10.459], [5.556, 5.339, 5.455], [1.045, 4.351, 6.116], [4.148, 9.879, 10.084], [8.348, 3.036, 8.456], [1.243, 9.675, 5.73], [7.662, 4.617, 10.392], [0.889, 5.261, 12.007], [0.204, 8.68, 6.506], [4.856, 8.195, 11.845], [8.732, 9.836, 11.468], [3.515, 4.992, 14.47], [1.103, 7.476, 10.11], [4.457, 6.346, 7.575], [8.645, 0.946, 11.636], [5.08, 6.909, 10.858], [7.862, 9.688, 6.675], [9.864, 2.401, 6.419], [1.434, 4.789, 10.532], [4.021, 10.445, 8.615], [7.293, 3.114, 6.008], [2.915, 6.08, 5.482], [0.916, 3.312, 10.053], [3.371, 5.82, 8.638], [4.822, 3.277, 6.926], [7.117, 3.914, 9.036], [2.705, 1.84, 13.533], [1.555, 5.878, 6.372], [8.88, 4.207, 11.371], [3.652, 4.265, 9.055], [3.831, 10.454, 5.495], [1.917, 5.953, 7.953], [3.85, 1.557, 8.705], [6.113, 4.17, 6.454], [1.458, 2.402, 12.662], [6.316, 7.171, 9.829], [9.767, 5.459, 11.907], [4.688, 0.306, 12.539], [1.891, 1.73, 6.348], [5.171, 9.845, 7.634], [1.671, 2.219, 11.042], [8.015, 0.734, 7.164], [0.844, 2.901, 6.852], [4.308, 1.404, 13.677], [9.223, 9.119, 5.998], [2.683, 10.059, 7.78], [0.941, 3.118, 8.466], [10.372, 8.317, 9.548], [7.551, 8.125, 9.425], [2.395, 0.167, 6.293], [5.281, 5.643, 11.811], [8.433, 3.33, 12.662], [8.362, 2.306, 6.985], [10.126, 9.509, 10.646], [4.749, 7.971, 5.576], [0.517, 7.113, 6.114], [4.431, 6.442, 5.961], [9.018, 7.403, 9.539], [0.293, 8.938, 8.113], [9.886, 3.235, 10.556], [5.069, 9.499, 6.035], [7.558, 0.079, 16.624], [6.726, 2.076, 19.108], [9.367, -0.018, 17.934], [4.212, 9.012, 21.441], [5.329, 7.264, 21.73], [6.694, 0.261, 23.202], [3.023, 7.173, 19.167], [4.21, 5.518, 21.442], [5.327, 0.263, 21.727], [2.8, 8.737, 17.226], [8.12, 3.754, 19.531], [7.993, 9.006, 22.831], [4.212, 2.015, 21.44], [0.361, 9.015, 17.698], [9.462, 5.51, 21.442], [6.738, 2.007, 21.244], [9.137, 0.257, 23.253], [6.646, 4.956, 14.688], [1.779, 8.914, 19.166], [2.744, 9.011, 22.835], [9.785, 7.208, 17.436], [3.888, 3.765, 23.254], [3.011, 5.182, 17.374], [5.521, 3.793, 19.652], [9.137, 3.755, 23.252], [5.327, 3.766, 21.728], [9.142, 7.259, 23.259], [7.989, 2.006, 22.828], [1.623, 1.902, 19.103], [2.746, 0.202, 19.044], [2.845, 3.59, 19.298], [2.742, 2.013, 22.83], [0.934, 1.634, 15.862], [1.446, 3.764, 23.204], [9.464, 9.006, 21.441], [1.793, 5.433, 19.088], [2.541, 9.441, 12.161], [10.581, 7.258, 21.733], [10.577, 3.758, 21.728], [1.493, 9.002, 21.25], [7.992, 5.508, 22.831], [1.267, 3.993, 12.957], [6.692, 9.251, 19.131], [3.893, 7.266, 23.261], [9.453, 3.788, 18.041], [0.396, 7.168, 19.487], [8.289, 5.712, 17.777], [5.586, 0.421, 19.676], [6.74, 9.005, 21.246], [6.7, 7.259, 23.204], [5.097, 4.676, 13.523], [10.828, 5.376, 17.578], [6.696, 3.762, 23.202], [2.741, 5.514, 22.834], [2.412, 2.005, 17.166], [1.488, 2.007, 21.246], [5.804, 4.989, 17.53], [6.799, 6.184, 16.17], [6.74, 5.509, 21.246], [10.422, 1.868, 17.699], [1.49, 5.507, 21.248], [0.582, 3.517, 15.575], [10.827, 3.719, 19.561], [3.888, 0.265, 23.252], [9.461, 2.006, 21.438], [10.76, 0.194, 19.607], [1.45, 7.258, 23.209], [1.446, 0.263, 23.203], [8.486, 8.594, 18.373], [6.828, 5.349, 19.22], [5.991, 7.231, 19.471], [10.578, 0.258, 21.728], [5.231, 2.185, 17.556], [10.131, 10.417, 15.837], [8.132, 1.243, 14.237], [1.7, 7.98, 11.692], [5.246, 9.205, 17.817], [3.853, 0.283, 17.074], [7.904, 2.716, 17.3], [2.208, 0.029, 15.471], [8.716, 9.143, 12.901], [8.008, 0.515, 19.248], [8.427, 9.533, 14.939], [6.74, 1.833, 15.792], [1.76, 5.281, 15.606], [1.364, 9.008, 16.002], [4.242, 7.6, 17.683], [0.708, 7.289, 15.804], [4.272, 3.828, 18.019], [5.176, 7.166, 16.142], [4.805, 0.902, 15.128], [1.555, 6.534, 12.732]]}, "run_times": ["melt and quench of 2 cells with the learned potential PET-MAD, 64 runs (164 atoms): 2,583 to 5,877 s each on 4 vCPUs (AMD EPYC, Intel Xeon).", "r²SCAN relaxation in VASP, 128 runs (164 atoms): 961 to 6,635 s each on 16 vCPUs (AMD EPYC, Intel Xeon).", "HSE06 single point in VASP, 4 runs (164 atoms): 1,147 to 1,885 s each on 16 vCPUs (AMD EPYC, Intel Xeon)."]}